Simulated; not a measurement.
{"formula": "GaTaO4", "space_group": "Cmmm", "property": "phonon spectrum", "method": {"name": "harmonic phonons by finite displacements in r²SCAN", "program": "The DFT code for the forces and phonopy 4.13 for the dynamical matrices, with our own scripts for the force constants, their interpolation and the sums", "known_error": "In our tests of r²SCAN on insulators without moments, the highest optical frequency at Γ, without any longitudinal shift, was typically 1.3% from the measured one (91 crystals) and the entropy at 298 K 1.2% (62), with nine in ten within about 6 and 4%, but one soft polar mode was 30% too low. Those tests had phonopy's usual interpolation, and not this one, which hasn't been tested against measurement. It's least sure for the softest sound waves, which it can make too stiff or too soft, and so for the displacements, above all in layers, chains or molecules."}, "notes": ["The force constants are from frozen waves at 8 distinct wavevectors, on a superlattice that is at least 11 Å across.", "The LO–TO splitting is from Born charges and ε∞ found by perturbation theory with r²SCAN.", "The sums over the modes are given whether or not the crystal survives to each temperature, and leave out anharmonicity and thermal expansion.", "An instability between the calculated wavevectors could be missed, as could a weak one to a uniform strain.", "The Debye temperature is that of a Debye spectrum with the same mean frequency, and can lie far from the usual one, which rests on the sound waves.", "Wavevectors q are in the reciprocal axes of the conventional cell.", "The values leave out spin–orbit coupling.", "The remaining notes are on the crystal's structure and ground state.", "The gap in r²SCAN is typically 20 to 30% too narrow, by our tests."], "caution": "The crystal's structure or ground state is in some doubt; see the notes after the results.", "values": {"has_imaginary_modes": false, "highest_frequency_cm-1": 839, "optical_frequencies_at_gamma_cm-1": [89, 146, 198, 227, 272, 289, 315, 376, 435, 467, 521, 541, 544, 643, 838], "frequencies_at_zone_boundary_cm-1": {"q = (1, 0, 1/2)": [32, 161, 174, 182, 204, 284, 284, 294, 302, 324, 442, 450, 496, 536, 563, 599, 673, 819], "q = (0, 0, 1/2)": [39, 160, 166, 177, 299, 303, 310, 319, 320, 335, 434, 455, 504, 507, 568, 662, 681, 793], "q = (1/2, 1/2, 1/2)": [41, 126, 137, 171, 241, 287, 310, 322, 325, 334, 452, 478, 485, 532, 626, 638, 704, 758], "q = (1, 0, 0)": [53, 72, 76, 136, 209, 244, 284, 288, 334, 340, 378, 418, 430, 486, 549, 575, 765, 837], "q = (1/2, 1/2, 0)": [55, 122, 146, 165, 173, 247, 255, 263, 266, 370, 405, 424, 445, 504, 548, 649, 800, 811]}, "dispersion_cm-1": {"(ζ, 0, 0)": {"ζ = 0": [0, 0, 0, 90, 146, 198, 272, 289, 306, 376, 387, 435, 467, 541, 544, 643, 802, 838], "ζ = 1/4*": [34, 43, 103, 111, 162, 211, 271, 276, 288, 389, 389, 423, 462, 540, 547, 635, 810, 834], "ζ = 1/2*": [56, 60, 143, 163, 194, 233, 248, 260, 286, 393, 397, 403, 451, 541, 556, 606, 795, 837], "ζ = 3/4*": [55, 73, 124, 141, 209, 244, 258, 296, 299, 358, 395, 410, 437, 535, 546, 568, 772, 838], "ζ = 1": [53, 72, 76, 136, 209, 244, 284, 288, 334, 340, 378, 418, 430, 486, 549, 575, 765, 837]}, "(0, ζ, 0)": {"ζ = 0": [0, 0, 0, 90, 146, 227, 240, 289, 315, 376, 405, 435, 467, 521, 541, 643, 714, 838], "ζ = 1/4*": [33, 41, 75, 88, 165, 226, 237, 300, 316, 375, 395, 432, 461, 518, 542, 615, 737, 838], "ζ = 1/2*": [45, 57, 109, 135, 190, 203, 259, 319, 324, 361, 375, 424, 447, 509, 541, 585, 760, 838], "ζ = 3/4*": [47, 69, 114, 130, 196, 234, 278, 312, 331, 337, 377, 419, 433, 494, 545, 575, 766, 837], "ζ = 1": [53, 72, 76, 136, 209, 244, 284, 288, 334, 340, 378, 418, 430, 486, 549, 575, 765, 837]}, "(0, 0, ζ)": {"ζ = 0": [0, 0, 0, 141, 146, 198, 227, 272, 315, 376, 435, 466, 521, 541, 544, 643, 706, 838], "ζ = 1/8*": [47, 55, 111, 162, 177, 202, 231, 270, 302, 404, 427, 478, 516, 521, 552, 642, 703, 835], "ζ = 1/4*": [67, 97, 198, 204, 206, 241, 244, 279, 286, 404, 453, 488, 497, 500, 554, 645, 696, 824], "ζ = 3/8*": [58, 129, 178, 213, 258, 273, 296, 299, 313, 366, 452, 471, 492, 506, 562, 654, 687, 804], "ζ = 1/2": [39, 160, 166, 177, 299, 303, 310, 319, 320, 335, 434, 455, 504, 507, 568, 662, 681, 793]}}, "density_of_states": {"bin_width_cm-1": 50, "percent_of_modes": [1, 6, 8, 8, 8, 13, 9, 4, 6, 10, 8, 4, 5, 2, 2, 3, 4]}, "mean_frequency_cm-1": 379, "mean_frequency_by_element_cm-1": {"Ga": 219, "Ta": 174, "O": 470}, "debye_temperature_of_the_mean_frequency_K": 727, "widest_gap_cm-1": 0, "zero_point_energy_meV_per_atom": 70.5, "vibrational_free_energy_meV_per_atom": {"50 K": 70, "100 K": 69, "200 K": 61, "298 K": 45, "600 K": -37, "1000 K": -201}, "vibrational_entropy_J_per_K_mol_atoms": {"50 K": 1.2, "100 K": 4.3, "200 K": 11.7, "298 K": 18.3, "600 K": 33.0, "1000 K": 45.1}, "isochoric_heat_capacity_J_per_K_mol_atoms": {"50 K": 2.5, "100 K": 7.0, "200 K": 14.4, "298 K": 18.6, "600 K": 22.9, "1000 K": 24.2}, "isochoric_specific_heat_at_298_K_J_per_g_K": 0.354, "mean_on_site_force_constant_N_per_m": {"Ga": 237, "Ta": 487, "O": 239}, "rms_displacement_along_one_axis_at_298_K_Å": {"Ga": 0.065, "Ta": 0.067, "O": 0.07}, "rms_displacement_along_one_axis_at_0_K_Å": {"Ga": 0.037, "Ta": 0.029, "O": 0.052}, "rms_displacement_by_axis_at_298_K_Å": {"Ga": {"a": 0.061, "b": 0.077, "c": 0.055}, "Ta": {"a": 0.05, "b": 0.089, "c": 0.054}, "O": {"a": 0.07, "b": 0.076, "c": 0.065}}}, "structure": {"cell": {"a": 6.472, "b": 6.667, "c": 3.025}, "sites": [["Ga", "2a", 0, 0, 0], ["Ta", "2c", 0.5, 0, 0.5], ["O", "4h", 0.1956, 0, 0.5], ["O", "4i", 0, 0.3061, 0]], "relaxed_in": "r²SCAN", "starting_structure": "a calculated one from the Alexandria database"}, "ground_state": {"method": "r²SCAN", "program": "dft", "energy_above_hull_meV_per_atom": 30, "magnetic_order": "none"}, "notes_on_the_results": {"notes": ["For the interpolation, each force constant, apart from the dipoles' part, which is summed by Ewald's method, is shared among its pair's periodic images, with weights that fall as the seventh power of their distance, and the shares are then adjusted to meet Born and Huang's conditions of rotational invariance and zero stress. That leaves the modes at the superlattice's own wavevectors as they were calculated.", "The optical frequencies at Γ are without the shift of the longitudinal modes, which takes none above the highest.", "The zone's boundary is listed only where a wave doubles the cell. The softest mode there has 94% of its kinetic energy on Ta, and moves the atoms mostly along b. Ta moves furthest.", "The spectrum has no gap wider than 6 cm⁻¹.", "The dispersion's lines are in the reciprocal axes of the conventional cell, and run from Γ up to the wave that doubles the primitive cell. A point with * is interpolated, which is least sure for the lowest branches, and can make a real mode imaginary, or an imaginary one real. At ζ = 0 the longitudinal modes have their shift for that direction.", "The remaining notes are on the crystal's structure and ground state.", "The crystal lies 30 meV per atom above another structure of this formula, one built by analogy with a form of InTaO₄, in space group P2/c."]}, "run_times": {"this_property": ["r²SCAN single point, 32 runs: from 9 s (6 atoms, 256 k-points) to 24 s (12 atoms, 128 k-points) on 4 vCPUs (AMD EPYC), summing to 10 min.", "r²SCAN single point, 12 runs (24 atoms, 64 k-points): 8 to 21 s each on 16 vCPUs (AMD EPYC), summing to 2.7 min.", "r²SCAN DFPT permittivity and Born charges with their ground state (6 atoms, 216 k-points, further k-points of its own for the field's response): 18 s on 4 vCPUs (AMD EPYC).", "phonopy, phonon spectrum and thermal properties from given force constants (6 atoms): 2 s on 4 vCPUs (Intel Xeon).", "phonopy, phonon spectrum and thermal properties from given force constants (6 atoms): 7 s on 1 vCPU (Intel Xeon).", "phonopy, phonon density of states from given force constants (6 atoms): 3 s on 1 vCPU (Intel Xeon).", "phonopy, phonon dispersion from given force constants (6 atoms): 1 s on 1 vCPU (Intel Xeon).", "Together these used 86 vCPU-minutes."]}}